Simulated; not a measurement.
{"material": "amorphous La₀.₆Al₀.₄O₁.₅ on 4H-SiC", "family": "amorphous insulators on GaN and silicon carbide", "design": {"channel": "4H-SiC", "host": "La", "guest": "Al", "share": 0.4, "nitrogen": 0}, "what": "one periodic stack of amorphous La₀.₆Al₀.₄O₁.₅ and 4H-SiC(0001), with two interfaces", "formula": "Al15La23C120H24O69Si120", "method": "Quenched from the melt with the learned potential PET-MAD, and partly relaxed in r²SCAN with the channel's inner planes held. The barriers use this stack's line-up, HSE06 edges for the channel, and dielectric-dependent PBE0 edges for the vibrating glass. The channel is two mirrored halves, whose backs are capped with hydrogen and face each other across a gap.", "check_against_measurements": {"summary": "Barriers for holes were compared with 18 photoemission values from three groups, mostly of simple oxides on GaN. A change of insulator within one group's values was 0.63 eV off, against 1.03 eV for predicting no change, but among the metal oxides alone it was hardly better than predicting no change. Barriers for electrons failed the same check (1.6 eV off, no better than no change), and oxynitrides, the interface's own dipole and the other properties are unchecked.", "properties": {"barrier for holes": {"bar": "missed, with an error in a change of 0.63 eV, where 0.5 was allowed and predicting no change gives 1.03", "least_change_taken_as_resolved": "0.65 eV"}}, "failed": {"barrier for electrons": "an error in a change of 1.63 eV, against a bar of 0.50 and 1.60 for predicting no change"}}, "known_limit": "Against 12 measured cases on GaN and SiC, ten of this method's conduction edges were within about 0.8 eV, as often high as low. MgO's was about 3 eV too low, and that of an oxide of Al and Ti 1.5 eV too high. So a change in the barrier for electrons between insulators was no better than predicting none.", "caveats": ["By our own rule, a cell is partly crystallised if its cations' strongest Bragg peak is over half a perfect crystal's. Glassy ones have 0.15 to 0.4 of it, and some lie between.", "The hybrid's gaps of these glasses can miss those of real films by about 2 eV either way. Silica's is 9.9 eV against a measured 8.9 (Afanas'ev and Stesmans, 2000), and MgO's barriers on GaN are 2.3 eV for holes and 0.1 for electrons, against a measured 1.2 and 2.8 (Supardan and colleagues, 2019)."], "quench_ps": 13.8, "partly_crystallised": false, "strongest_bragg_peak_of_the_cations": 0.171, "barriers_ev": {"electrons": 0.806, "holes": 2.025}, "r2scan_gap_at_one_k_point_ev": 1.626, "largest_force_left_ev_angstrom": 0.083, "structure_from_learned_potential": {"lattice_angstrom": [[9.228, 5.328, 0.0], [-9.228, 5.328, 0.0], [0.0, 0.0, 45.881]], "sites_fractional": [["Si", 0.9987, 0.4993, 0.5955], ["Si", 0.1648, 0.8318, 0.5975], ["Si", 0.9995, 0.0005, 0.5964], ["Si", 0.1668, 0.3374, 0.5986], ["Si", 0.3372, 0.6655, 0.5965], ["Si", 0.333, 0.1644, 0.5988], ["Si", 0.5012, 0.4997, 0.5986], ["Si", 0.6678, 0.8341, 0.5956], ["Si", 0.503, 0.9985, 0.5993], ["Si", 0.6672, 0.3299, 0.5976], ["Si", 0.8327, 0.6663, 0.5978], ["Si", 0.8347, 0.1674, 0.5987], ["C", 0.169, 0.6674, 0.584], ["C", 0.3339, 0.998, 0.5848], ["C", 0.1672, 0.1687, 0.5844], ["C", 0.3346, 0.4982, 0.5834], ["C", 0.5005, 0.8336, 0.5828], ["C", 0.4995, 0.3323, 0.5846], ["C", 0.6669, 0.665, 0.5834], ["C", 0.8344, 0.0014, 0.5832], ["C", 0.6674, 0.1643, 0.5839], ["C", 0.8325, 0.5004, 0.5835], ["C", 0.9998, 0.8327, 0.5832], ["C", 1.0, 0.3328, 0.5835], ["Si", 0.1668, 0.6666, 0.5425], ["Si", 0.3337, 0.9997, 0.5432], ["Si", 0.167, 0.1675, 0.543], ["Si", 0.3337, 0.4993, 0.5426], ["Si", 0.4999, 0.8338, 0.5423], ["Si", 0.4995, 0.3332, 0.5431], ["Si", 0.6665, 0.6659, 0.5425], ["Si", 0.8335, 0.0006, 0.5424], ["Si", 0.6666, 0.1658, 0.5429], ["Si", 0.8332, 0.5, 0.5424], ["Si", 0.9998, 0.8332, 0.5423], ["Si", 0.9997, 0.3333, 0.5425], ["C", 0.1667, 0.5, 0.5288], ["C", 0.3333, 0.8333, 0.5288], ["C", 0.1667, 1.0, 0.5288], ["C", 0.3333, 0.3333, 0.5288], ["C", 0.5, 0.6667, 0.5288], ["C", 0.5, 0.1667, 0.5288], ["C", 0.6667, 0.5, 0.5288], ["C", 0.8333, 0.8333, 0.5288], ["C", 0.6667, 1.0, 0.5288], ["C", 0.8333, 0.3333, 0.5288], ["C", 0.0, 0.6667, 0.5288], ["C", 0.0, 0.1667, 0.5288], ["Si", 0.1667, 0.5, 0.4875], ["Si", 0.3333, 0.8333, 0.4875], ["Si", 0.1667, 1.0, 0.4875], ["Si", 0.3333, 0.3333, 0.4875], ["Si", 0.5, 0.6667, 0.4875], ["Si", 0.5, 0.1667, 0.4875], ["Si", 0.6667, 0.5, 0.4875], ["Si", 0.8333, 0.8333, 0.4875], ["Si", 0.6667, 1.0, 0.4875], ["Si", 0.8333, 0.3333, 0.4875], ["Si", 0.0, 0.6667, 0.4875], ["Si", 0.0, 0.1667, 0.4875], ["C", 0.1667, 0.6667, 0.4738], ["C", 0.3333, 0.0, 0.4738], ["C", 0.1667, 0.1667, 0.4738], ["C", 0.3333, 0.5, 0.4738], ["C", 0.5, 0.8333, 0.4738], ["C", 0.5, 0.3333, 0.4738], ["C", 0.6667, 0.6667, 0.4738], ["C", 0.8333, 0.0, 0.4738], ["C", 0.6667, 0.1667, 0.4738], ["C", 0.8333, 0.5, 0.4738], ["C", 0.0, 0.8333, 0.4738], ["C", 0.0, 0.3333, 0.4738], ["Si", 0.1667, 0.6667, 0.4326], ["Si", 0.3333, 0.0, 0.4326], ["Si", 0.1667, 0.1667, 0.4326], ["Si", 0.3333, 0.5, 0.4326], ["Si", 0.5, 0.8333, 0.4326], ["Si", 0.5, 0.3333, 0.4326], ["Si", 0.6667, 0.6667, 0.4326], ["Si", 0.8333, 0.0, 0.4326], ["Si", 0.6667, 0.1667, 0.4326], ["Si", 0.8333, 0.5, 0.4326], ["Si", 0.0, 0.8333, 0.4326], ["Si", 0.0, 0.3333, 0.4326], ["C", 1.0, 0.5, 0.4191], ["C", 0.1667, 0.8333, 0.4191], ["C", 0.0, 0.0, 0.4191], ["C", 0.1667, 0.3333, 0.4191], ["C", 0.3333, 0.6667, 0.4191], ["C", 0.3333, 0.1667, 0.4191], ["C", 0.5, 0.5, 0.4191], ["C", 0.6667, 0.8333, 0.4191], ["C", 0.5, 1.0, 0.4191], ["C", 0.6667, 0.3333, 0.4191], ["C", 0.8333, 0.6667, 0.4191], ["C", 0.8333, 0.1667, 0.4191], ["Si", 1.0, 0.5, 0.3778], ["Si", 0.1667, 0.8333, 0.3778], ["Si", 0.0, 0.0, 0.3778], ["Si", 0.1667, 0.3333, 0.3778], ["Si", 0.3333, 0.6667, 0.3778], ["Si", 0.3333, 0.1667, 0.3778], ["Si", 0.5, 0.5, 0.3778], ["Si", 0.6667, 0.8333, 0.3778], ["Si", 0.5, 1.0, 0.3778], ["Si", 0.6667, 0.3333, 0.3778], ["Si", 0.8333, 0.6667, 0.3778], ["Si", 0.8333, 0.1667, 0.3778], ["C", 0.1667, 0.6667, 0.364], ["C", 0.3333, 0.0, 0.364], ["C", 0.1667, 0.1667, 0.364], ["C", 0.3333, 0.5, 0.364], ["C", 0.5, 0.8333, 0.364], ["C", 0.5, 0.3333, 0.364], ["C", 0.6667, 0.6667, 0.364], ["C", 0.8333, 0.0, 0.364], ["C", 0.6667, 0.1667, 0.364], ["C", 0.8333, 0.5, 0.364], ["C", 0.0, 0.8333, 0.364], ["C", 0.0, 0.3333, 0.364], ["H", 0.1667, 0.6667, 0.3407], ["H", 0.3333, 0.0, 0.3407], ["H", 0.1667, 0.1667, 0.3407], ["H", 0.3333, 0.5, 0.3407], ["H", 0.5, 0.8333, 0.3407], ["H", 0.5, 0.3333, 0.3407], ["H", 0.6667, 0.6667, 0.3407], ["H", 0.8333, 0.0, 0.3407], ["H", 0.6667, 0.1667, 0.3407], ["H", 0.8333, 0.5, 0.3407], ["H", 0.0, 0.8333, 0.3407], ["H", 0.0, 0.3333, 0.3407], ["Si", 0.0001, 0.503, 0.0013], ["Si", 0.1662, 0.8314, 0.9991], ["Si", 0.9952, 0.998, 0.998], ["Si", 0.1646, 0.332, 0.9997], ["Si", 0.3293, 0.6583, 0.0003], ["Si", 0.3323, 0.1699, 0.9985], ["Si", 0.5054, 0.5004, 0.9999], ["Si", 0.6612, 0.8325, 0.9991], ["Si", 0.4979, 0.9999, 0.0017], ["Si", 0.6662, 0.3335, 0.0022], ["Si", 0.8307, 0.664, 0.9998], ["Si", 0.8329, 0.1675, 0.9999], ["C", 0.1676, 0.6673, 0.0142], ["C", 0.3308, 0.0008, 0.0126], ["C", 0.1631, 0.1643, 0.0128], ["C", 0.3344, 0.4957, 0.0137], ["C", 0.4954, 0.8307, 0.0135], ["C", 0.4991, 0.3323, 0.0141], ["C", 0.6677, 0.6696, 0.0134], ["C", 0.8301, 0.9994, 0.0126], ["C", 0.6663, 0.1655, 0.0145], ["C", 0.8321, 0.5002, 0.0146], ["C", 0.999, 0.8325, 0.0125], ["C", 0.9988, 0.3338, 0.0134], ["Si", 0.167, 0.6672, 0.0551], ["Si", 0.3323, 0.0001, 0.0546], ["Si", 0.166, 0.1661, 0.0543], ["Si", 0.3335, 0.4989, 0.0548], ["Si", 0.4992, 0.8326, 0.0549], ["Si", 0.4993, 0.333, 0.055], ["Si", 0.6671, 0.6675, 0.0547], ["Si", 0.8329, 0.9998, 0.0544], ["Si", 0.6669, 0.1664, 0.0554], ["Si", 0.8332, 0.5004, 0.0554], ["Si", 0.9999, 0.8334, 0.0543], ["Si", 0.9998, 0.3332, 0.0548], ["C", 0.1667, 0.5, 0.0685], ["C", 0.3333, 0.8333, 0.0685], ["C", 0.1667, 1.0, 0.0685], ["C", 0.3333, 0.3333, 0.0685], ["C", 0.5, 0.6667, 0.0685], ["C", 0.5, 0.1667, 0.0685], ["C", 0.6667, 0.5, 0.0685], ["C", 0.8333, 0.8333, 0.0685], ["C", 0.6667, 1.0, 0.0685], ["C", 0.8333, 0.3333, 0.0685], ["C", 0.0, 0.6667, 0.0685], ["C", 0.0, 0.1667, 0.0685], ["Si", 0.1667, 0.5, 0.1098], ["Si", 0.3333, 0.8333, 0.1098], ["Si", 0.1667, 1.0, 0.1098], ["Si", 0.3333, 0.3333, 0.1098], ["Si", 0.5, 0.6667, 0.1098], ["Si", 0.5, 0.1667, 0.1098], ["Si", 0.6667, 0.5, 0.1098], ["Si", 0.8333, 0.8333, 0.1098], ["Si", 0.6667, 1.0, 0.1098], ["Si", 0.8333, 0.3333, 0.1098], ["Si", 0.0, 0.6667, 0.1098], ["Si", 0.0, 0.1667, 0.1098], ["C", 0.1667, 0.6667, 0.1235], ["C", 0.3333, 0.0, 0.1235], ["C", 0.1667, 0.1667, 0.1235], ["C", 0.3333, 0.5, 0.1235], ["C", 0.5, 0.8333, 0.1235], ["C", 0.5, 0.3333, 0.1235], ["C", 0.6667, 0.6667, 0.1235], ["C", 0.8333, 0.0, 0.1235], ["C", 0.6667, 0.1667, 0.1235], ["C", 0.8333, 0.5, 0.1235], ["C", 0.0, 0.8333, 0.1235], ["C", 0.0, 0.3333, 0.1235], ["Si", 0.1667, 0.6667, 0.1646], ["Si", 0.3333, 0.0, 0.1646], ["Si", 0.1667, 0.1667, 0.1646], ["Si", 0.3333, 0.5, 0.1646], ["Si", 0.5, 0.8333, 0.1646], ["Si", 0.5, 0.3333, 0.1646], ["Si", 0.6667, 0.6667, 0.1646], ["Si", 0.8333, 0.0, 0.1646], ["Si", 0.6667, 0.1667, 0.1646], ["Si", 0.8333, 0.5, 0.1646], ["Si", 0.0, 0.8333, 0.1646], ["Si", 0.0, 0.3333, 0.1646], ["C", 1.0, 0.5, 0.1782], ["C", 0.1667, 0.8333, 0.1782], ["C", 0.0, 0.0, 0.1782], ["C", 0.1667, 0.3333, 0.1782], ["C", 0.3333, 0.6667, 0.1782], ["C", 0.3333, 0.1667, 0.1782], ["C", 0.5, 0.5, 0.1782], ["C", 0.6667, 0.8333, 0.1782], ["C", 0.5, 1.0, 0.1782], ["C", 0.6667, 0.3333, 0.1782], ["C", 0.8333, 0.6667, 0.1782], ["C", 0.8333, 0.1667, 0.1782], ["Si", 1.0, 0.5, 0.2195], ["Si", 0.1667, 0.8333, 0.2195], ["Si", 0.0, 0.0, 0.2195], ["Si", 0.1667, 0.3333, 0.2195], ["Si", 0.3333, 0.6667, 0.2195], ["Si", 0.3333, 0.1667, 0.2195], ["Si", 0.5, 0.5, 0.2195], ["Si", 0.6667, 0.8333, 0.2195], ["Si", 0.5, 1.0, 0.2195], ["Si", 0.6667, 0.3333, 0.2195], ["Si", 0.8333, 0.6667, 0.2195], ["Si", 0.8333, 0.1667, 0.2195], ["C", 0.1667, 0.6667, 0.2333], ["C", 0.3333, 0.0, 0.2333], ["C", 0.1667, 0.1667, 0.2333], ["C", 0.3333, 0.5, 0.2333], ["C", 0.5, 0.8333, 0.2333], ["C", 0.5, 0.3333, 0.2333], ["C", 0.6667, 0.6667, 0.2333], ["C", 0.8333, 0.0, 0.2333], ["C", 0.6667, 0.1667, 0.2333], ["C", 0.8333, 0.5, 0.2333], ["C", 0.0, 0.8333, 0.2333], ["C", 0.0, 0.3333, 0.2333], ["H", 0.1667, 0.6667, 0.2566], ["H", 0.3333, 0.0, 0.2566], ["H", 0.1667, 0.1667, 0.2566], ["H", 0.3333, 0.5, 0.2566], ["H", 0.5, 0.8333, 0.2566], ["H", 0.5, 0.3333, 0.2566], ["H", 0.6667, 0.6667, 0.2566], ["H", 0.8333, 0.0, 0.2566], ["H", 0.6667, 0.1667, 0.2566], ["H", 0.8333, 0.5, 0.2566], ["H", 0.0, 0.8333, 0.2566], ["H", 0.0, 0.3333, 0.2566], ["O", 0.0033, 0.5211, 0.9659], ["La", 0.3813, 0.303, 0.7364], ["O", 0.6349, 0.1381, 0.8439], ["O", 0.6525, 0.2018, 0.9142], ["O", 0.0554, 0.11, 0.8352], ["O", 0.4108, 0.7133, 0.7431], ["O", 0.3227, 0.6385, 0.9651], ["La", 0.0198, 0.7228, 0.8765], ["Al", 0.0723, 0.4005, 0.802], ["O", 0.8434, 0.6779, 0.6335], ["La", 0.1624, 0.0468, 0.9273], ["La", 0.7473, 0.9919, 0.8435], ["La", 0.391, 0.6379, 0.7892], ["O", 0.9811, 0.9925, 0.9624], ["O", 0.6093, 0.8749, 0.8927], ["O", 0.2592, 0.5405, 0.9028], ["O", 0.2857, 0.7173, 0.6809], ["O", 0.2348, 0.8434, 0.7823], ["O", 0.2351, 0.8465, 0.7217], ["O", 0.673, 0.3302, 0.6321], ["O", 0.7829, 0.8856, 0.7996], ["Al", 0.1041, 0.3815, 0.735], ["O", 0.9164, 0.2843, 0.7386], ["La", 0.8618, 0.0811, 0.7634], ["O", 0.3326, 0.1806, 0.9631], ["O", 0.9497, 0.5483, 0.9152], ["O", 0.0205, 0.5394, 0.7957], ["La", 0.3577, 0.4254, 0.9307], ["La", 0.7125, 0.008, 0.6705], ["O", 0.5816, 0.3121, 0.8017], ["Al", 0.5074, 0.6761, 0.6485], ["O", 0.1103, 0.2283, 0.9047], ["La", 0.8814, 0.5029, 0.7345], ["O", 0.8219, 0.175, 0.9632], ["O", 0.4051, 0.0953, 0.7529], ["O", 0.1708, 0.3958, 0.7712], ["O", 0.3104, 0.8552, 0.8943], ["Al", 0.995, 0.6738, 0.9462], ["La", 0.2348, 0.2981, 0.8595], ["Al", 0.5741, 0.1347, 0.7341], ["Al", 0.5788, 0.4745, 0.8032], ["O", 0.1433, 0.8213, 0.6337], ["O", 0.8435, 0.1656, 0.6338], ["O", 0.7676, 0.5943, 0.8055], ["O", 0.5119, 0.5105, 0.8371], ["O", 0.1447, 0.978, 0.8753], ["O", 0.751, 0.4971, 0.8684], ["O", 0.1814, 0.3149, 0.7106], ["La", 0.4459, 0.0977, 0.8771], ["O", 0.0448, 0.9076, 0.6828], ["O", 0.1765, 0.7159, 0.8411], ["Al", 0.9694, 0.8915, 0.7184], ["O", 0.6685, 0.3226, 0.9664], ["O", 0.6038, 0.5982, 0.9009], ["O", 0.8839, 0.485, 0.6852], ["La", 0.3606, 0.6989, 0.8631], ["La", 0.422, 0.8151, 0.9326], ["Al", 0.2294, 0.941, 0.751], ["La", 0.0172, 0.3675, 0.928], ["O", 0.6584, 0.8277, 0.6309], ["O", 0.51, 0.0141, 0.9652], ["O", 0.1628, 0.3484, 0.6341], ["O", 0.9041, 0.2466, 0.8098], ["La", 0.7695, 0.8333, 0.9241], ["O", 0.5039, 0.8399, 0.8235], ["O", 0.9762, 0.8006, 0.9199], ["La", 0.6237, 0.3857, 0.6752], ["O", 0.6396, 0.0677, 0.7624], ["O", 0.1602, 0.82, 0.9627], ["O", 0.5082, 0.9929, 0.6347], ["O", 0.3476, 0.6586, 0.6318], ["O", 0.5289, 0.5034, 0.9648], ["La", 0.788, 0.3786, 0.8267], ["O", 0.365, 0.1872, 0.6925], ["O", 0.9972, 0.9888, 0.6322], ["O", 0.8324, 0.6505, 0.9637], ["Al", 0.991, 0.8332, 0.648], ["O", 0.5069, 0.519, 0.7734], ["La", 0.0947, 0.5176, 0.6647], ["Al", 0.1355, 0.0025, 0.8373], ["O", 0.3224, 0.0988, 0.8313], ["O", 0.1236, 0.5444, 0.7226], ["Al", 0.8364, 0.7734, 0.8159], ["O", 0.8588, 0.7106, 0.7293], ["Al", 0.1092, 0.7235, 0.807], ["La", 0.4742, 0.0466, 0.8004], ["O", 0.4073, 0.2751, 0.8978], ["O", 0.1027, 0.9969, 0.745], ["Al", 0.2826, 0.7131, 0.719], ["O", 0.2132, 0.4708, 0.8288], ["O", 0.5648, 0.0601, 0.6994], ["O", 0.5258, 0.4881, 0.7063], ["O", 0.6405, 0.3209, 0.7288], ["Al", 0.6608, 0.1681, 0.9508], ["La", 0.6836, 0.4407, 0.9211], ["La", 0.3386, 0.9634, 0.6726], ["O", 0.5697, 0.7567, 0.6822], ["Al", 0.6522, 0.5901, 0.8639], ["O", 0.5076, 0.5183, 0.6346], ["La", 0.6275, 0.704, 0.7264], ["La", 0.1758, 0.1875, 0.6677], ["O", 0.7874, 0.7701, 0.8539], ["O", 0.1564, 0.3334, 0.964], ["O", 0.8428, 0.9575, 0.717], ["O", 0.327, 0.1561, 0.6341], ["O", 0.6449, 0.8308, 0.9634], ["O", 0.0253, 0.8297, 0.8191]]}, "structure_after_r2scan": {"lattice_angstrom": [[9.228, 5.328, 0.0], [-9.228, 5.328, 0.0], [0.0, 0.0, 45.881]], "sites_fractional": [["Si", 0.9977, 0.4987, 0.5891], ["Si", 0.1652, 0.8341, 0.5978], ["Si", 0.999, 0.0014, 0.5964], ["Si", 0.1689, 0.3386, 0.5983], ["Si", 0.3399, 0.6659, 0.597], ["Si", 0.3314, 0.1646, 0.5988], ["Si", 0.5022, 0.5013, 0.5987], ["Si", 0.6681, 0.8352, 0.5954], ["Si", 0.5026, 0.9988, 0.5991], ["Si", 0.664, 0.3277, 0.5983], ["Si", 0.8331, 0.6694, 0.5981], ["Si", 0.833, 0.1662, 0.5986], ["C", 0.1687, 0.6669, 0.5849], ["C", 0.3337, 0.9983, 0.5847], ["C", 0.1665, 0.1694, 0.5843], ["C", 0.3355, 0.4993, 0.5834], ["C", 0.5001, 0.8338, 0.5828], ["C", 0.4992, 0.3329, 0.5849], ["C", 0.6677, 0.6661, 0.5835], ["C", 0.8343, 0.002, 0.5831], ["C", 0.6672, 0.1652, 0.5839], ["C", 0.831, 0.5004, 0.5842], ["C", 0.0001, 0.8334, 0.5833], ["C", 0.9998, 0.3329, 0.5835], ["Si", 0.1679, 0.6674, 0.5419], ["Si", 0.3335, 0.0001, 0.5432], ["Si", 0.1672, 0.1676, 0.543], ["Si", 0.3346, 0.4995, 0.5426], ["Si", 0.5002, 0.8336, 0.5424], ["Si", 0.4991, 0.3329, 0.5433], ["Si", 0.6668, 0.6664, 0.5426], ["Si", 0.833, 0.0003, 0.5424], ["Si", 0.666, 0.1654, 0.543], ["Si", 0.8319, 0.4999, 0.5419], ["Si", 0.9999, 0.8339, 0.5425], ["Si", 0.9996, 0.3322, 0.5417], ["C", 0.1667, 0.5, 0.5288], ["C", 0.3333, 0.8333, 0.5288], ["C", 0.1667, 1.0, 0.5288], ["C", 0.3333, 0.3333, 0.5288], ["C", 0.5, 0.6667, 0.5288], ["C", 0.5, 0.1667, 0.5288], ["C", 0.6667, 0.5, 0.5288], ["C", 0.8333, 0.8333, 0.5288], ["C", 0.6667, 1.0, 0.5288], ["C", 0.8333, 0.3333, 0.5288], ["C", 0.0, 0.6667, 0.5288], ["C", 0.0, 0.1667, 0.5288], ["Si", 0.1667, 0.5, 0.4875], ["Si", 0.3333, 0.8333, 0.4875], ["Si", 0.1667, 1.0, 0.4875], ["Si", 0.3333, 0.3333, 0.4875], ["Si", 0.5, 0.6667, 0.4875], ["Si", 0.5, 0.1667, 0.4875], ["Si", 0.6667, 0.5, 0.4875], ["Si", 0.8333, 0.8333, 0.4875], ["Si", 0.6667, 1.0, 0.4875], ["Si", 0.8333, 0.3333, 0.4875], ["Si", 0.0, 0.6667, 0.4875], ["Si", 0.0, 0.1667, 0.4875], ["C", 0.1667, 0.6667, 0.4738], ["C", 0.3333, 0.0, 0.4738], ["C", 0.1667, 0.1667, 0.4738], ["C", 0.3333, 0.5, 0.4738], ["C", 0.5, 0.8333, 0.4738], ["C", 0.5, 0.3333, 0.4738], ["C", 0.6667, 0.6667, 0.4738], ["C", 0.8333, 0.0, 0.4738], ["C", 0.6667, 0.1667, 0.4738], ["C", 0.8333, 0.5, 0.4738], ["C", 0.0, 0.8333, 0.4738], ["C", 0.0, 0.3333, 0.4738], ["Si", 0.1667, 0.6667, 0.4326], ["Si", 0.3333, 0.0, 0.4326], ["Si", 0.1667, 0.1667, 0.4326], ["Si", 0.3333, 0.5, 0.4326], ["Si", 0.5, 0.8333, 0.4326], ["Si", 0.5, 0.3333, 0.4326], ["Si", 0.6667, 0.6667, 0.4326], ["Si", 0.8333, 0.0, 0.4326], ["Si", 0.6667, 0.1667, 0.4326], ["Si", 0.8333, 0.5, 0.4326], ["Si", 0.0, 0.8333, 0.4326], ["Si", 0.0, 0.3333, 0.4326], ["C", 1.0, 0.5, 0.4191], ["C", 0.1667, 0.8333, 0.4191], ["C", 0.0, 0.0, 0.4191], ["C", 0.1667, 0.3333, 0.4191], ["C", 0.3333, 0.6667, 0.4191], ["C", 0.3333, 0.1667, 0.4191], ["C", 0.5, 0.5, 0.4191], ["C", 0.6667, 0.8333, 0.4191], ["C", 0.5, 1.0, 0.4191], ["C", 0.6667, 0.3333, 0.4191], ["C", 0.8333, 0.6667, 0.4191], ["C", 0.8333, 0.1667, 0.4191], ["Si", 1.0, 0.5, 0.3778], ["Si", 0.1667, 0.8333, 0.3778], ["Si", 0.0, 0.0, 0.3778], ["Si", 0.1667, 0.3333, 0.3778], ["Si", 0.3333, 0.6667, 0.3778], ["Si", 0.3333, 0.1667, 0.3778], ["Si", 0.5, 0.5, 0.3778], ["Si", 0.6667, 0.8333, 0.3778], ["Si", 0.5, 1.0, 0.3778], ["Si", 0.6667, 0.3333, 0.3778], ["Si", 0.8333, 0.6667, 0.3778], ["Si", 0.8333, 0.1667, 0.3778], ["C", 0.1667, 0.6667, 0.364], ["C", 0.3333, 0.0, 0.364], ["C", 0.1667, 0.1667, 0.364], ["C", 0.3333, 0.5, 0.364], ["C", 0.5, 0.8333, 0.364], ["C", 0.5, 0.3333, 0.364], ["C", 0.6667, 0.6667, 0.364], ["C", 0.8333, 0.0, 0.364], ["C", 0.6667, 0.1667, 0.364], ["C", 0.8333, 0.5, 0.364], ["C", 0.0, 0.8333, 0.364], ["C", 0.0, 0.3333, 0.364], ["H", 0.1667, 0.6667, 0.3407], ["H", 0.3333, 0.0, 0.3407], ["H", 0.1667, 0.1667, 0.3407], ["H", 0.3333, 0.5, 0.3407], ["H", 0.5, 0.8333, 0.3407], ["H", 0.5, 0.3333, 0.3407], ["H", 0.6667, 0.6667, 0.3407], ["H", 0.8333, 0.0, 0.3407], ["H", 0.6667, 0.1667, 0.3407], ["H", 0.8333, 0.5, 0.3407], ["H", 0.0, 0.8333, 0.3407], ["H", 0.0, 0.3333, 0.3407], ["Si", 0.0002, 0.5031, 0.0014], ["Si", 0.1677, 0.8319, 0.9994], ["Si", 0.9959, 0.9981, 0.9982], ["Si", 0.1664, 0.3323, 0.9998], ["Si", 0.329, 0.6574, 0.0004], ["Si", 0.3332, 0.1698, 0.9987], ["Si", 0.5067, 0.5013, 0.0001], ["Si", 0.6623, 0.8328, 0.9994], ["Si", 0.4998, 0.0021, 0.0015], ["Si", 0.6667, 0.3348, 0.0017], ["Si", 0.8321, 0.6645, 0.9996], ["Si", 0.8342, 0.1682, 0.0001], ["C", 0.1679, 0.6672, 0.0143], ["C", 0.3322, 0.0011, 0.0128], ["C", 0.1638, 0.1643, 0.0129], ["C", 0.3355, 0.4961, 0.0139], ["C", 0.4959, 0.8316, 0.0132], ["C", 0.4999, 0.3327, 0.0141], ["C", 0.6691, 0.67, 0.0135], ["C", 0.8311, 0.9999, 0.0128], ["C", 0.6677, 0.1672, 0.0144], ["C", 0.8324, 0.5004, 0.0145], ["C", 1.0, 0.8328, 0.0125], ["C", 0.0002, 0.3344, 0.0134], ["Si", 0.1671, 0.6671, 0.055], ["Si", 0.3325, 0.0, 0.0545], ["Si", 0.1661, 0.166, 0.0542], ["Si", 0.3338, 0.4989, 0.0548], ["Si", 0.499, 0.8327, 0.0547], ["Si", 0.4994, 0.333, 0.0549], ["Si", 0.6675, 0.6675, 0.0546], ["Si", 0.8331, 0.9999, 0.0544], ["Si", 0.667, 0.1667, 0.0553], ["Si", 0.833, 0.5003, 0.0552], ["Si", 1.0, 0.8333, 0.0542], ["Si", 0.0, 0.3333, 0.0547], ["C", 0.1667, 0.5, 0.0685], ["C", 0.3333, 0.8333, 0.0685], ["C", 0.1667, 1.0, 0.0685], ["C", 0.3333, 0.3333, 0.0685], ["C", 0.5, 0.6667, 0.0685], ["C", 0.5, 0.1667, 0.0685], ["C", 0.6667, 0.5, 0.0685], ["C", 0.8333, 0.8333, 0.0685], ["C", 0.6667, 1.0, 0.0685], ["C", 0.8333, 0.3333, 0.0685], ["C", 0.0, 0.6667, 0.0685], ["C", 0.0, 0.1667, 0.0685], ["Si", 0.1667, 0.5, 0.1098], ["Si", 0.3333, 0.8333, 0.1098], ["Si", 0.1667, 1.0, 0.1098], ["Si", 0.3333, 0.3333, 0.1098], ["Si", 0.5, 0.6667, 0.1098], ["Si", 0.5, 0.1667, 0.1098], ["Si", 0.6667, 0.5, 0.1098], ["Si", 0.8333, 0.8333, 0.1098], ["Si", 0.6667, 1.0, 0.1098], ["Si", 0.8333, 0.3333, 0.1098], ["Si", 0.0, 0.6667, 0.1098], ["Si", 0.0, 0.1667, 0.1098], ["C", 0.1667, 0.6667, 0.1235], ["C", 0.3333, 0.0, 0.1235], ["C", 0.1667, 0.1667, 0.1235], ["C", 0.3333, 0.5, 0.1235], ["C", 0.5, 0.8333, 0.1235], ["C", 0.5, 0.3333, 0.1235], ["C", 0.6667, 0.6667, 0.1235], ["C", 0.8333, 0.0, 0.1235], ["C", 0.6667, 0.1667, 0.1235], ["C", 0.8333, 0.5, 0.1235], ["C", 0.0, 0.8333, 0.1235], ["C", 0.0, 0.3333, 0.1235], ["Si", 0.1667, 0.6667, 0.1646], ["Si", 0.3333, 0.0, 0.1646], ["Si", 0.1667, 0.1667, 0.1646], ["Si", 0.3333, 0.5, 0.1646], ["Si", 0.5, 0.8333, 0.1646], ["Si", 0.5, 0.3333, 0.1646], ["Si", 0.6667, 0.6667, 0.1646], ["Si", 0.8333, 0.0, 0.1646], ["Si", 0.6667, 0.1667, 0.1646], ["Si", 0.8333, 0.5, 0.1646], ["Si", 0.0, 0.8333, 0.1646], ["Si", 0.0, 0.3333, 0.1646], ["C", 1.0, 0.5, 0.1782], ["C", 0.1667, 0.8333, 0.1782], ["C", 0.0, 0.0, 0.1782], ["C", 0.1667, 0.3333, 0.1782], ["C", 0.3333, 0.6667, 0.1782], ["C", 0.3333, 0.1667, 0.1782], ["C", 0.5, 0.5, 0.1782], ["C", 0.6667, 0.8333, 0.1782], ["C", 0.5, 1.0, 0.1782], ["C", 0.6667, 0.3333, 0.1782], ["C", 0.8333, 0.6667, 0.1782], ["C", 0.8333, 0.1667, 0.1782], ["Si", 1.0, 0.5, 0.2195], ["Si", 0.1667, 0.8333, 0.2195], ["Si", 0.0, 0.0, 0.2195], ["Si", 0.1667, 0.3333, 0.2195], ["Si", 0.3333, 0.6667, 0.2195], ["Si", 0.3333, 0.1667, 0.2195], ["Si", 0.5, 0.5, 0.2195], ["Si", 0.6667, 0.8333, 0.2195], ["Si", 0.5, 1.0, 0.2195], ["Si", 0.6667, 0.3333, 0.2195], ["Si", 0.8333, 0.6667, 0.2195], ["Si", 0.8333, 0.1667, 0.2195], ["C", 0.1667, 0.6667, 0.2333], ["C", 0.3333, 0.0, 0.2333], ["C", 0.1667, 0.1667, 0.2333], ["C", 0.3333, 0.5, 0.2333], ["C", 0.5, 0.8333, 0.2333], ["C", 0.5, 0.3333, 0.2333], ["C", 0.6667, 0.6667, 0.2333], ["C", 0.8333, 0.0, 0.2333], ["C", 0.6667, 0.1667, 0.2333], ["C", 0.8333, 0.5, 0.2333], ["C", 0.0, 0.8333, 0.2333], ["C", 0.0, 0.3333, 0.2333], ["H", 0.1667, 0.6667, 0.2566], ["H", 0.3333, 0.0, 0.2566], ["H", 0.1667, 0.1667, 0.2566], ["H", 0.3333, 0.5, 0.2566], ["H", 0.5, 0.8333, 0.2566], ["H", 0.5, 0.3333, 0.2566], ["H", 0.6667, 0.6667, 0.2566], ["H", 0.8333, 0.0, 0.2566], ["H", 0.6667, 0.1667, 0.2566], ["H", 0.8333, 0.5, 0.2566], ["H", 0.0, 0.8333, 0.2566], ["H", 0.0, 0.3333, 0.2566], ["O", 0.0022, 0.5205, 0.966], ["La", 0.3909, 0.3264, 0.7352], ["O", 0.646, 0.157, 0.8426], ["O", 0.6713, 0.2111, 0.9139], ["O", 0.0602, 0.1158, 0.8388], ["O", 0.4292, 0.749, 0.7443], ["O", 0.3204, 0.6335, 0.9652], ["La", 0.0659, 0.7338, 0.8776], ["Al", 0.087, 0.4127, 0.802], ["O", 0.844, 0.6793, 0.634], ["La", 0.1647, 0.0518, 0.9279], ["La", 0.7841, 0.0242, 0.8387], ["La", 0.3968, 0.662, 0.79], ["O", 0.9815, 0.9915, 0.9625], ["O", 0.6086, 0.8743, 0.8966], ["O", 0.2846, 0.5523, 0.9008], ["O", 0.3072, 0.7394, 0.6821], ["O", 0.2385, 0.8679, 0.7806], ["O", 0.2479, 0.8744, 0.7204], ["O", 0.6706, 0.3302, 0.6329], ["O", 0.8247, 0.9178, 0.7963], ["Al", 0.116, 0.4069, 0.7339], ["O", 0.9281, 0.3097, 0.7353], ["La", 0.8748, 0.1069, 0.7605], ["O", 0.3333, 0.1785, 0.9633], ["O", 0.9683, 0.5527, 0.9148], ["O", 0.0422, 0.5585, 0.7976], ["La", 0.3665, 0.43, 0.9308], ["La", 0.7122, 0.0142, 0.6703], ["O", 0.5887, 0.3321, 0.7997], ["Al", 0.5131, 0.6825, 0.6489], ["O", 0.1247, 0.2386, 0.9047], ["La", 0.8944, 0.528, 0.7345], ["O", 0.8255, 0.178, 0.9635], ["O", 0.4166, 0.1213, 0.752], ["O", 0.1739, 0.4006, 0.7697], ["O", 0.3206, 0.8569, 0.895], ["Al", 0.0014, 0.6759, 0.9461], ["La", 0.2577, 0.3142, 0.859], ["Al", 0.5858, 0.1591, 0.7335], ["Al", 0.5888, 0.4962, 0.802], ["O", 0.1449, 0.8218, 0.6338], ["O", 0.8474, 0.1703, 0.6335], ["O", 0.7785, 0.614, 0.8029], ["O", 0.5277, 0.526, 0.8372], ["O", 0.1668, 0.9859, 0.8767], ["O", 0.7817, 0.5236, 0.8661], ["O", 0.1899, 0.3548, 0.7056], ["La", 0.4573, 0.1026, 0.8774], ["O", 0.0532, 0.918, 0.6821], ["O", 0.236, 0.7582, 0.8376], ["Al", 0.9792, 0.9115, 0.7172], ["O", 0.6705, 0.3263, 0.9659], ["O", 0.621, 0.6052, 0.8996], ["O", 0.9091, 0.5179, 0.6844], ["La", 0.4081, 0.7216, 0.8638], ["La", 0.4248, 0.8154, 0.9344], ["Al", 0.2401, 0.9686, 0.7496], ["La", 0.0208, 0.3649, 0.9291], ["O", 0.6604, 0.8309, 0.6306], ["O", 0.5145, 0.0204, 0.9651], ["O", 0.1632, 0.3534, 0.6335], ["O", 0.9176, 0.2605, 0.8093], ["La", 0.7753, 0.8324, 0.9252], ["O", 0.5386, 0.8613, 0.8209], ["O", 0.9846, 0.7997, 0.9189], ["La", 0.6492, 0.4248, 0.6745], ["O", 0.6544, 0.099, 0.7624], ["O", 0.1641, 0.8213, 0.963], ["O", 0.5086, 0.9944, 0.6344], ["O", 0.3508, 0.6611, 0.6323], ["O", 0.532, 0.5069, 0.965], ["La", 0.7954, 0.3959, 0.8245], ["O", 0.3715, 0.2118, 0.6915], ["O", 0.9965, 0.989, 0.6321], ["O", 0.8376, 0.654, 0.9633], ["Al", 0.9947, 0.8362, 0.6482], ["O", 0.5124, 0.5421, 0.773], ["La", 0.1206, 0.5344, 0.6682], ["Al", 0.146, 0.0132, 0.8396], ["O", 0.3315, 0.1211, 0.8321], ["O", 0.1419, 0.5768, 0.7253], ["Al", 0.8547, 0.7921, 0.8147], ["O", 0.8696, 0.7336, 0.7294], ["Al", 0.1327, 0.7462, 0.8073], ["La", 0.4818, 0.0659, 0.8002], ["O", 0.429, 0.2847, 0.898], ["O", 0.1155, 0.027, 0.7423], ["Al", 0.3003, 0.7446, 0.72], ["O", 0.2275, 0.4773, 0.8281], ["O", 0.5714, 0.0755, 0.6995], ["O", 0.5422, 0.5122, 0.707], ["O", 0.6564, 0.3448, 0.7268], ["Al", 0.6665, 0.1735, 0.9507], ["La", 0.6992, 0.4477, 0.9191], ["La", 0.3488, 0.9865, 0.6719], ["O", 0.5797, 0.7649, 0.6822], ["Al", 0.6754, 0.6096, 0.8626], ["O", 0.5113, 0.5231, 0.6348], ["La", 0.6382, 0.7253, 0.7279], ["La", 0.1735, 0.1943, 0.6675], ["O", 0.7888, 0.7912, 0.8509], ["O", 0.1612, 0.3329, 0.9641], ["O", 0.8542, 0.979, 0.7144], ["O", 0.3201, 0.1539, 0.6339], ["O", 0.6468, 0.8312, 0.9637], ["O", 0.0391, 0.8363, 0.8224]]}, "definitions": "The barrier for holes is the channel's valence edge less the insulator's, and that for electrons is the insulator's conduction edge less the channel's. By our own rule, the glass's valence edge passes over one filled level for every 20 anions, which in oxides usually puts it 0.2 to 0.7 eV under the highest, and with nitrogen can put it further. Its conduction edge passes over up to as many empty levels that are spread over fewer than ten atoms.", "run_times": ["r²SCAN and HSE06 on the channel's crystal (8 atoms): 8 s on 16 vCPUs (Intel Xeon).", "melt, quench and vibrations of the glass with PET-MAD, 6 runs (100 atoms): 806 to 864 s each on 4 vCPUs (Intel Xeon).", "r²SCAN relaxation of the glass in the DFT code, 6 runs (100 atoms): 93 to 363 s each on 16 vCPUs (AMD EPYC, Intel Xeon).", "levels of the glass in the DFT code, once with HSE06 and twice with dielectric-dependent PBE0, 6 runs (100 atoms): 216 to 385 s each on 16 vCPUs (AMD EPYC).", "melt and quench of the insulator on the channel with PET-MAD, 10 runs (275 atoms): 606 to 1,588 s each on 16 vCPUs (AMD EPYC, Intel Xeon).", "r²SCAN relaxation of the stack in the DFT code, 10 runs (371 atoms): 227 to 747 s each on 16 vCPUs (AMD EPYC, Intel Xeon)."]}